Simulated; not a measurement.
{"formula": "CaHBr2", "space_group": "C2/m", "property": "relaxed structure and formation energy", "method": {"name": "r²SCAN+rVV10", "program": "dft", "known_error": "On layered crystals in our tests, it missed measured formation enthalpies by 0.08 eV per atom and volumes by 1.9% on average. Its competing phases and elements may have used any of our builds. Put on one zero, their energies agreed within 0.13 meV per atom in nine of ten, but about one magnetic run in fifty ended in another state."}, "notes": ["A learned potential took the relaxation's first steps, and DFT finished it. No distortion of lower symmetry was looked for, except any that an order of spins or orbitals brings, so the crystal may be unstable against one.", "The hull is built from a list of measured and predicted phases of these elements, in the same method. Most of those were relaxed by a learned potential and then loosely by DFT, which in a few left the potential's cell as it was.", "The formation energy leaves out zero-point energy, which matters with so much hydrogen.", "A label such as Br1 counts that element's sites, in the structure's order.", "The formation energy is relative to fcc Ca, H₂ molecules and solid Br₂.", "The gap of a halide in r²SCAN+rVV10 is typically 25 to 35% too narrow, by our tests."], "caution": "Some of these results are doubtful; see the notes after them.", "values": {"formation_energy_eV_per_atom": -1.707, "energy_above_hull_meV_per_atom": 18, "cohesive_energy_eV_per_atom": 3.59, "band_gap_eV": 5.28, "gap_is_direct": false, "least_direct_gap_eV": 5.4, "density_g_per_cm3": 3.15, "volume_Å3_per_atom": 26.5, "magnetic_order": "none", "dimensions_of_bonding": 2, "is_polar": false, "nearest_neighbours_Å": {"H–H": 0.75, "H–Br": 2.82, "Ca–Br": 2.9}, "neighbours": {"Ca": "6 Br (2 at 2.90 and 4 at 2.91 Å) [CaBr₆ octahedron, angles 84 to 103°]", "H": "1 H at 0.75 Å", "Br1": "1 H at 2.82 Å and 3 Ca at 2.91 Å", "Br2": "3 Ca (2 at 2.90 and 1 at 2.91 Å)"}, "lowest_mixture_of_other_formulas": [{"formula": "CaBr2", "space_group": "R-3m", "share_of_atoms": 0.75, "formation_energy_eV_per_atom": -2.298, "structure_is_from": "Alexandria"}, {"formula": "H2", "space_group": "I4/mmm", "share_of_atoms": 0.25, "formation_energy_eV_per_atom": -0.004, "structure_is_from": "the Materials Project"}], "energy_above_that_mixture_meV_per_atom": 18}, "structure": {"cell": {"a": 15.033, "b": 4.272, "c": 7.438, "beta": 117.42}, "sites": [["Ca", "4i", 0.2364, 0, 0.2383], ["H", "4i", 0.0014, 0, 0.9512], ["Br", "4i", 0.1411, 0, 0.7974], ["Br", "4i", 0.3679, 0, 0.6726]], "relaxed_in": "r²SCAN+rVV10", "before_relaxation": {"source": "a calculated one from the Open Quantum Materials Database", "space_group": "P-1", "cell": {"a": 4.247, "b": 7.357, "c": 9.349, "alpha": 66.89, "beta": 77.71, "gamma": 89.87}, "sites": [["Ca", "2i", 0.249, 0.2495, 0.0014], ["H", "2i", 0.0495, 0.0284, 0.514], ["Br", "2i", 0.1638, 0.4919, 0.1865], ["Br", "2i", 0.3371, 0.0116, 0.813]]}}, "notes_on_the_results": {"notes": ["The crystal's relaxation moved far from the starting structure.", "The crystal's relaxation began in space group P-1 with 8 atoms in the primitive cell, and ended within 0.03 Å of the higher symmetry of space group C2/m.", "Through its 6 Br, Ca shares edges with 6 Ca.", "The strongest bonds, judged by their lengths, form layers and separate H₂ groups, and the shortest contact between those is H–Br at 2.82 Å.", "The CaBr₂ in the mixture lies 7 meV per atom below a measured form, which is in space group Pnnm (COD 4031227).", "No other structure of this formula was found to lie lower.", "No moments survive from a start with parallel spins.", "The band gap is indirect, from a point near k = (0.19, 0.01, −0.23) to a point near k = (0.01, 0.46, −0.5). The least direct gap lies at Γ. Here k is in the reciprocal axes of the conventional cell."]}, "run_times": {"relaxation_and_ground_state": ["The learned potential PET-MAD, first guess at the structure, which DFT may not use (8 atoms): 13 s on 4 vCPUs (AMD EPYC).", "r²SCAN+rVV10 single point (8 atoms, 48 k-points, spin-polarised): 5 s on 16 vCPUs (Intel Xeon).", "r²SCAN+rVV10 relaxation, 3 runs (8 atoms): from 8 s (48 k-points, 2 steps) to 13 s (48 k-points, 13 steps) on 16 vCPUs (Intel Xeon), summing to 29 s.", "r²SCAN+rVV10 single point with band energies (8 atoms, 48 k-points, bands at 171 k-points): 9 s on 16 vCPUs (Intel Xeon).", "r²SCAN+rVV10 single point with band energies, 2 runs (8 atoms, 48 k-points): 8 s (bands at 15 k-points) and 10 s (bands at 46 k-points) on 4 vCPUs (Intel Xeon).", "Together these used 14 vCPU-minutes."]}}